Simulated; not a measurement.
{"formula": "Hf2NiP", "space_group": "P2_1/m", "property": "surface energy and work function", "of": {"face": "(1 0 -1)", "termination": "2 Hf, with NiP at 0.69 Å beneath it as cut"}, "method": {"name": "r²SCAN on a slab", "program": "dft", "known_error": "In our r²SCAN tests, work functions were 0.2 eV too low on average and up to 0.7 (37 faces of 16 crystals), and five elements' mean surface energies within 21% of measurement; compounds' are untested."}, "notes": ["The slab has no spin, so any moment that Ni would take up at the face is left out.", "The surface stress is rough: in our test on one face of a metal, it went from 0.8 to 1.9 N/m with the mesh and the thickness.", "The cut breaks 29.9 Hf–Hf (3.24 to 3.30 Å), 7.5 Hf–Ni (2.70 Å) and 7.5 Hf–P (2.70 Å) bonds per nm², for the two new faces together.", "The slab is bare and stoichiometric. A learned potential (PET-OMat) chose its cut and starting positions, from which r²SCAN relaxed it. A reconstruction may have been missed, and no other thickness was tried.", "The values leave out spin–orbit coupling."], "structure": {"cell": {"a": 5.158, "b": 3.573, "c": 7.406, "beta": 109.46}, "sites": [["Hf", "2e", 0.2147, 0.25, 0.4248], ["Hf", "2e", 0.7217, 0.25, 0.929], ["Ni", "2e", 0.1448, 0.25, 0.7914], ["P", "2e", 0.6408, 0.25, 0.2897]], "relaxed_in": "r²SCAN", "starting_structure": "a calculated one from the Materials Project", "slab": {"atoms": 24, "thickness_A": 14.4, "surface_cell": {"a": 3.57, "b": 7.48, "gamma": 90.0}}}, "values": {"surface_energy_J_per_m2": 1.92, "work_function_eV": 3.13, "tensile_surface_stress_averaged_over_directions_N_per_m": 1.5, "outer_atoms_move_out_from_slab_middle_A": {"Hf": -0.14}}, "ground_state": {"method": "r²SCAN", "program": "dft", "energy_above_hull_meV_per_atom": 0, "magnetic_order": "none"}, "notes_on_the_results": {"notes": ["Another cut of this face gives 1.9 J/m²."]}, "run_times": {"this_property": ["The learned potential PET-OMat, first guess at the structure, which DFT may not use (8 atoms): 13 s on 4 vCPUs (AMD EPYC).", "The learned potential PET-OMat, screening and relaxations of candidate slabs, 4 runs (at most 112 atoms): from 38 s (1 face) to 3.3 min (13 faces) on 16 vCPUs (AMD EPYC), summing to 5.6 min.", "r²SCAN relaxation in a fixed cell, 3 runs (24 atoms, 55 k-points, cell with vacuum): from 98 s (6 steps) to 5.1 min (5 steps) on 4 vCPUs (Intel Xeon), summing to 9.1 min.", "r²SCAN single point, 5 runs: from 52 s (8 atoms, 1,792 k-points) to 6.9 min (24 atoms, 128 k-points, cell with vacuum) on 4 vCPUs (Intel Xeon), summing to 20 min.", "r²SCAN relaxation in a fixed cell (16 atoms, 77 k-points, cell with vacuum, 5 steps): 28 s on 16 vCPUs (AMD EPYC).", "r²SCAN single point, 2 runs: 30 s (8 atoms, 1,760 k-points) and 31 s (16 atoms, 176 k-points, cell with vacuum) on 16 vCPUs (AMD EPYC).", "Together these used 3.9 vCPU-hours.", "These runs were for 4 cuts of its faces together."]}}